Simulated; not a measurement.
{"formula": "Ba2OF2", "space_group": "Ibam", "property": "refractive index and optical absorption", "method": {"name": "r²SCAN by independent particles, moved to HSE06's gap, without excitons, local fields, phonons or spin–orbit coupling", "program": "dft", "known_error": "In our tests on 54 crystals with direct gaps over 1.2 eV, it missed the refractive index measured below the gap by 3% on average, while Abbe numbers were about a quarter too high, and absorption near the edge was often only half the measured."}, "notes": ["The remaining notes are on the crystal's structure and ground state.", "The gap in r²SCAN is typically 20 to 30% too narrow, by our tests."], "structure": {"cell": {"a": 6.622, "b": 10.896, "c": 6.546}, "sites": [["Ba", "8j", 0.1845, 0.1362, 0], ["O", "4a", 0, 0, 0.25], ["F", "8g", 0, 0.3003, 0.25]], "relaxed_in": "r²SCAN", "starting_structure": "a calculated one from the Alexandria database"}, "values": {"refractive_index_at_long_wavelengths": 1.62, "electronic_permittivity": 2.62, "refractive_index_at_589_nm": 1.64, "refractive_index_at_589_nm_by_polarisation": {"along a": 1.62, "along b": 1.65, "along c": 1.66}, "birefringence_at_long_wavelengths": 0.037, "birefringence_at_589_nm": 0.039, "abbe_number": 41, "onset_of_direct_absorption_at_1_per_μm_eV": 4.63, "onset_above_band_gap_eV": 0.33, "onset_of_direct_absorption_at_10_per_μm_eV": 5.75, "direct_absorption_at_589_nm_per_μm": 0, "efficiency_of_an_ideal_solar_cell_0.5_μm_thick_by_direct_absorption_percent": 0.0}, "ground_state": {"method": "r²SCAN", "program": "dft", "energy_above_hull_meV_per_atom": 75, "magnetic_order": "none"}, "notes_on_the_results": {"notes": ["Every transition is moved up by 0.95 eV, which makes the least direct gap 4.36 eV, as in HSE06. The band gap in HSE06 is 4.30 eV, and without phonons nothing is absorbed between the two.", "The transition across r²SCAN's least direct gap, at Γ, is weak: its Kane energy 2|p|²/m is 0.24 eV, as a mean over polarisations (0.00 along a, 0.00 along b and 0.73 along c). No transition at that point up to 3.0 eV higher has a mean Kane energy of 1 eV.", "Some polarisation reaches 1 per μm at 4.43 eV, and at 4.72 eV all of them do, a spread of 0.29 eV. By axis, it is first reached at 4.72 eV along a, 4.61 eV along b and 4.43 eV along c.", "Up to 11 eV, the mean ε₂, smoothed, has peaks of 1.2 at 5.9 eV, 1.4 at 6.9 eV, 2.1 at 8.3 eV and 2.7 at 10.1 eV.", "The onsets share the error of HSE06's gap. In our tests on crystals other than halides to which it gave 4 to 6 eV, HSE06 missed 14 measured band gaps by 0.4 eV on average, nearly always too narrow, and 28 edges of absorption by as much, either way."]}, "run_times": {"this_property": ["HSE06 single point with band energies (10 atoms, 3×3×3 k-mesh, bands at 5 k-points): 15 s on 16 vCPUs (AMD EPYC).", "r²SCAN single point with independent-particle optics, 2 runs (10 atoms, 72 k-points): 10 s (1 k-point for the optics, 40 empty bands) and 4.5 min (64 empty bands) on 4 vCPUs (AMD EPYC).", "Together these used 23 vCPU-minutes."]}}